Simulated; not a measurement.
{"what": "the O 1s XPS line at a defect", "defect": "interstitial H", "place": "6.0 Å into the amorphous HfO₂ from interface 2, amorphous InGa₃Zn₂O₈ over amorphous HfO₂", "stack": "amorphous HfO₂ on amorphous InGa₃Zn₂O₈", "model": "The clean cell has 260 atoms and is 11.0 × 11.0 Å in the plane. It repeats 14 Å of amorphous InGa₃Zn₂O₈ and 12 Å of amorphous HfO₂, with no vacuum. The periodic stack has 14 Å of amorphous InGa₃Zn₂O₈ and 12 Å of amorphous HfO₂, with two abrupt interfaces and no hydrogen. Both glasses were melted and quenched together, with walls to keep their cations from mixing, on the learned potential NEP89, and then annealed on the learned potential PET-MAD, while a restraint kept the layers from polarising along the normal. This one was chosen from 8 that r²SCAN relaxed, by their energies, gaps, built-in fields and odd coordinations. It was quenched as InGaZnO₄, and Ga then replaced half of the In, evenly in depth and on the sites with fewer neighbours. r²SCAN aged it by keeping whichever of 601 local disturbances lowered it, and relaxed its atoms and its period at a fixed area. The glass rearranged on that replacement, with atoms moving by up to 2.3 Å, so a site may have other neighbours than in the InGaZnO₄ stack. It is one model of many possible local structures.", "method": "XPS binding energies by ΔSCF in VASP 6.6.1, with plane waves to 420 eV and PAW potentials, in the screened hybrid HSE06, the meta-GGA r²SCAN and the GGA PBEsol, each self-consistent. A binding energy is the total energy with one core electron taken from one atom, less the ground state's, with the atoms held. The valence electrons relax about the hole. The hole is spherical and has no spin, and the other core electrons are frozen, so there are no multiplets, spin–orbit splittings, satellites or widths. The structures were relaxed beforehand in our DFT code's HSE06. The runs have the one k-point (¼, ¼, ¼). The electron leaves the cell, and the hole's periodic images are removed by this study's own solution of Komsa and Pasquarello's model, with the layers' calculated optical permittivities. That leaves a lone hole at its nearest interface, with the thick layer on each side going on for ever, and with any layer of under 8.5 Å between them as it is. No layer has free carriers. The defect has the lowest form that a search found near its site, from starts that were built by rule or proposed by learned potentials. It's named as it was built, and its bonds show what it became. Only a few of the added and near atoms have a hole. Most near ones were picked for a bond to an added atom or for the largest change of their potential in our DFT code, so they aren't typical. Each charge has the spin that a search for lower electronic states found in our DFT code, and keeps it with the hole. Of the charges that stayed at the defect, those given are up to three that HSE06 has lowest as the Fermi level crosses the upper half of the gap of amorphous InGa₃Zn₂O₈, with the one at its top, and the neutral one of a bare O vacancy. None under −4 was tried, and those over +4 only for some impurities and added protons. The defect's own images are removed by that model too, with static permittivities, and its cell is lined up with the clean stack at the far atoms. The PAW files are Ga_d, H, Hf_sv_GW, In_d, O and Zn. VASP's warning from BRMIX comes once, as a charged cell's run starts from neutral atoms' densities, and is harmless there. Where mixing didn't settle, a run went on by direct minimisation, and any error from FEXCP is that first try's.", "known_errors": "Against measurements, this study's HSE06 values (r²SCAN's at metals) were off on average by 0.32 eV (28.4%) in 55 shifts of atoms at interfaces or defects (with the right sign in 50 of the 51 of 0.3 eV or more), 0.33 eV (12.1%) in 16 shifts between layers (with the right sign in 16 of the 16 of 0.3 eV or more) and 0.42 eV (42% of a typical shift of 1 eV) in 38 lines counted from another element's or from a metal's Fermi level. Our marks are 25% with nine right signs in ten for each of the first two groups, and 0.5 eV for the third. By those, the first misses. Without GeO₂'s values, whose miss led us to change Ge's PAW file, the first group was 0.29 eV (26.6%) off, and the first misses. 49 more measured values have no calculated one. A measured peak's assignment to a bonding is itself often inferred, and some were measured on another shell, as Ga's and Ge's 3d. Of the shifts in the first two groups, O's 12 were 0.50 eV (32.1%) off. As a test of the frozen core, HSE06's shifts between gas molecules were set against all-electron ΔSCF in PySCF: O 1s was, on average over 15 shifts, 0.02 eV (1%) off. In r²SCAN, a cell of twice the area moved six shifts in three clean stacks by up to 0.04 eV (4% of a shift of 1 eV), and a 4 × 4 mesh of k-points by up to 0.01. A shift between two layers includes this model's interface dipole. Its error can only be judged from the band offsets, which have the functional's own error too. Over this study's defects the size checks average 0.02, 0.03 and 0.07 eV at charges 0, ±1 and ±2 (about 9, 3 and 6% of the initial-state changes), though far-reaching forms have none. At ±3 and ±4, where few have one, the correction for the defect's images averages 0.4 eV (25%). No higher charge has one, so those are the least sure. ", "notes": ["With the defect in charge +1, 7 bonds beyond the defect's own atoms have formed or broken, so the changes include a rearrangement of the stack."], "conventions": "A shift is positive where the binding energy is higher, and counts from a layer's mean line in the clean stack: O 1s from that of the amorphous InGa₃Zn₂O₈ and O 1s from that of the amorphous HfO₂. A mean line is that of the layer's regular inner atoms, with their mean initial state and the mean screening of up to three of them. A shift's initial-state part is that of the core's Kohn–Sham level in the ground state, and its final-state part is the rest, which comes from how the hole is screened. Where both layers have an element, each atom's shift counts from the layer in which it lies. No shift between the two layers is given, since this model's interface dipole is probably far from a real stack's. Each binding energy is calculated as a difference from the same line in a gas, and put on an absolute scale by the measured O 1s at 539.9 eV in H₂O (as given in Huang, J. Chem. Theory Comput., 20, 7990, 2024). A shift uses no measured value. The valence edge of amorphous InGa₃Zn₂O₈ is its bulk's, at the layer's middle in the clean stack, in each functional's own bands, and a crystal's includes spin–orbit coupling. Its distance from this cell's last filled level is our DFT code's, with r²SCAN's for PBEsol. A measurement from the Fermi level is higher by that level's height over the edge. An IAO charge is an atom's charge in our DFT code's intrinsic atomic orbitals, in HSE06, without the hole. Atoms keep their numbers in the clean stack. A depth counts from the plane that divides two layers, which an interface's own atoms can lie on either side of. Interface 1 is amorphous InGa₃Zn₂O₈ under amorphous HfO₂. Interface 2 is amorphous InGa₃Zn₂O₈ over amorphous HfO₂. Added atoms follow the last. A change is an atom's binding energy with the defect, less its own in the clean stack. Places in Å count from the defect's centre, with z across the layers. A size check is what a cell of twice the area, relaxed again, would add to a line's initial-state part, going by the potential at that atom in our DFT code's HSE06. The values don't include it.", "mean_lines_of_the_clean_stack": [{"line": "O 1s", "layer": "amorphous InGa₃Zn₂O₈", "inner_atoms": 45, "of_which_a_hole_counts_in_the_mean": 3, "shift_eV": "the zero", "O 1s binding energy from the valence edge of amorphous InGa₃Zn₂O₈, eV": {"HSE06": 528.02, "r²SCAN": 528.84, "PBEsol": 529.15}, "standard_deviation_of_their_initial_state_shifts_in_PBEsol_eV": 0.37, "slope_of_the_layer's_initial_state_shifts_along_z_in_PBEsol_eV_per_nm": 0.4, "part of the line that is screening by the other layers, in the continuum model, eV": -0.01}, {"line": "O 1s", "layer": "amorphous HfO₂", "inner_atoms": 43, "of_which_a_hole_counts_in_the_mean": 3, "shift_eV": "the zero", "standard_deviation_of_their_initial_state_shifts_in_PBEsol_eV": 0.21, "slope_of_the_layer's_initial_state_shifts_along_z_in_PBEsol_eV_per_nm": 0.06, "part of the line that is screening by the other layers, in the continuum model, eV": 0.01}], "the_same_atoms_in_the_clean_stack": [{"atom": "O221", "place": "5.8 Å into the amorphous HfO₂ from interface 1", "bonds_angstrom": {"Hf164": 1.988, "Hf167": 2.174, "Hf176": 2.291, "Hf166": 2.787}, "iao_charge": -0.77, "O 1s shift, eV": {"HSE06": -0.13, "r²SCAN": -0.12, "PBEsol": -0.1}, "parts_of_PBEsol's_shift_eV": {"initial_state": -0.04, "final_state": -0.06}}, {"atom": "O248", "place": "5.0 Å into the amorphous HfO₂ from interface 1", "bonds_angstrom": {"Hf164": 2.052, "Hf168": 2.099, "Hf153": 2.169}, "bond_angles_degrees": [104, 125, 129], "iao_charge": -0.78, "O 1s shift, eV": {"HSE06": -0.2, "r²SCAN": -0.19, "PBEsol": -0.18}, "parts_of_PBEsol's_shift_eV": {"initial_state": -0.2, "final_state": 0.02}}], "with_the_defect": [{"charge": "+1", "net_spin_moment_mu_B": 0, "Fermi levels at which our DFT code's HSE06 has it lowest of the charges that stayed at the defect, in eV over the valence edge of amorphous InGa₃Zn₂O₈ where that layer comes nearest, in a gap of 2.86 eV": [0.0, 2.86], "place": "5.7 Å into the amorphous HfO₂ from interface 1", "new_bonds_angstrom": {"O73–Hf164": 2.21, "Hf173–O201": 2.3, "Hf178–O242": 2.15, "O221–H261": 0.98}, "broken_bonds_angstrom": {"Hf164–O201": 3.41, "Hf166–O221": 3.28, "Hf172–O242": 2.94, "Hf176–O221": 3.07}, "atoms_with_a_hole": [{"atom": "O221", "which": "bonded to the added H", "place": "5.2 Å into the amorphous HfO₂ from interface 1", "bonds_angstrom": {"H261": 0.981, "Hf164": 2.113, "Hf167": 2.182}, "bond_angles_degrees": [93, 109, 132], "iao_charge": -0.76, "O 1s shift, eV": {"HSE06": 1.59, "r²SCAN": 1.57, "PBEsol": 1.4}, "parts_of_PBEsol's_shift_eV": {"initial_state": 0.73, "final_state": 0.67}, "change_eV": {"HSE06": 1.72, "r²SCAN": 1.69, "PBEsol": 1.5}, "parts_of_PBEsol's_change_eV": {"initial_state": 0.78, "final_state": 0.72}, "size_check_eV": -0.05}, {"atom": "O248", "which": "2.7 Å from the defect's centre", "place": "5.0 Å into the amorphous HfO₂ from interface 1", "bonds_angstrom": {"Hf164": 1.996, "Hf168": 2.078, "Hf153": 2.142}, "bond_angles_degrees": [107, 110, 138], "iao_charge": -0.74, "O 1s shift, eV": {"HSE06": 0.22, "r²SCAN": 0.2, "PBEsol": 0.18}, "parts_of_PBEsol's_shift_eV": {"initial_state": 0.11, "final_state": 0.07}, "change_eV": {"HSE06": 0.41, "r²SCAN": 0.39, "PBEsol": 0.37}, "parts_of_PBEsol's_change_eV": {"initial_state": 0.31, "final_state": 0.06}, "size_check_eV": 0.02}], "near_atoms_angstrom": {"H261": [0.0, 0.0, 0.0], "O221": [-0.84, 0.09, -0.51], "O202": [1.58, -0.1, 0.77], "O88": [1.5, -0.19, -1.8], "Hf164": [0.06, 1.33, -1.97], "O126": [-0.48, 0.25, 2.47], "Hf166": [0.59, -1.47, 2.0], "O92": [-0.15, -2.54, 0.45], "Hf167": [-1.79, -1.87, -0.63], "O248": [1.22, 2.3, -0.66], "O254": [-2.67, -1.13, 1.07], "Hf163": [2.93, -0.96, -0.5], "Hf153": [2.37, 1.84, 1.08], "Hf176": [-2.48, 0.7, 2.02], "O198": [-1.64, 2.52, -1.86], "O201": [-2.0, -1.3, -2.66], "O131": [-3.25, 1.79, 0.42]}, "PBEsol's initial-state changes of the near atoms' lines, with no hole, eV": {"O221 1s": 0.78, "O202 1s": 0.3, "O88 1s": 0.01, "Hf164 4f": 0.05, "O126 1s": 0.2, "Hf166 4f": 0.27, "O92 1s": 0.15, "Hf167 4f": 0.28, "O248 1s": 0.31, "O254 1s": 0.19, "Hf163 4f": 0.13, "Hf153 4f": 0.17, "Hf176 4f": 0.1, "O198 1s": 0.15, "O201 1s": 0.0, "O131 1s": 0.26}}], "agreement_of_the_functionals_on_the_changes": {"margin": 0.1, "all methods": {"on_each_atom's_sign": {"agree": 2, "disagree": 0}, "on_each_pair's_order": {"agree": 1, "disagree": 0}}, "r²SCAN against HSE06": {"on_each_atom's_sign": {"agree": 2, "disagree": 0}, "on_each_pair's_order": {"agree": 1, "disagree": 0}, "mean_difference": -0.025, "mean_absolute_difference_as_percent_of_the_mean_size": 2.3, "mean_absolute_difference_in_changes_between_atoms_as_percent_of_their_mean_size": 0.8}, "PBEsol against HSE06": {"on_each_atom's_sign": {"agree": 2, "disagree": 0}, "on_each_pair's_order": {"agree": 1, "disagree": 0}, "mean_difference": -0.13, "mean_absolute_difference_as_percent_of_the_mean_size": 12.2, "mean_absolute_difference_in_changes_between_atoms_as_percent_of_their_mean_size": 13.7}}, "median minutes for one hole on 32 CPUs, with each functional starting from the last one's orbitals": {"PBEsol": 9.5, "r²SCAN": 9.2, "HSE06": 97.3}, "run_times": ["single points of the ground state in VASP, in PBEsol, then r²SCAN, then HSE06, 2 runs (260 to 261 atoms): 9,254 to 9,791 s each on 32 vCPUs (AMD EPYC).", "single points with a core hole in VASP, in PBEsol, then r²SCAN, then HSE06, 10 runs (260 to 261 atoms): 4,864 to 9,858 s each on 32 vCPUs (AMD EPYC, Intel Xeon)."]}